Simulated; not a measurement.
{"property": "energy of a planar fault", "host": "AlSb", "host_structure": "zinc-blende", "fault": "intrinsic stacking fault on (1 1 1)", "condition": "2×10²⁰ free electrons per cm³", "series": ["The intrinsic stacking fault on (1 1 1) in zinc-blende AlSb, by free carriers"], "definition": "The energy is the excess over the perfect crystal, for each unit of the fault's area. The carriers have a uniform background of opposite charge in place of dopants, in the neutral crystal's lattice. The smearing weakens their binding, and a deep level can draw only on the carriers of this short cell.", "method": "r²SCAN, with plane waves and PAW, in a periodic cell of 28 atoms with no vacuum, and one fault in its 50 Å. The stacking defines the structure, so none was searched for. The atoms and the cell relaxed along the normal, keeping the threefold symmetry. The plane waves faded out smoothly about a cutoff of 300 eV, with Gaussian smearing of 0.1 eV, and energies are taken to zero width. It was relaxed on 12×12×1 k-points, and its energy is on 23×23×2. The DFT code's search for lower electronic states ran on each final structure, and included magnetic ones. HSE06, PBEsol and LDA repeated it as single points on r²SCAN's structures, at 300, 300 and 300 eV. The structures were scaled by 0.997 for PBEsol and 0.989 for LDA, which brings the pure host to that functional's own volume. HSE06 took the coarser mesh, and its energies add r²SCAN's change from that to the finer one. There is no spin–orbit coupling, and no vibration or temperature. Neighbours are listed out to 3.26 Å, or to 1.22 times the nearest one's distance if that is more.", "known_errors": "Against measured intrinsic, I2 and single Shockley faults in 20 semiconductors, the median error was 10% (6 mJ/m²) in r²SCAN, 11% in HSE06, 18% in PBEsol and 29% in LDA. r²SCAN missed by a factor of 1.7 to 4.6 in ZnO, where it was low, and in GaN, InN, BeO, ZnS and ZnSe, where it was high. Other stackings' energies weren't checked. Cells half as long again moved 14 faults' energies by 1.2 mJ/m² (0.5%) on average, and at most by 9 (2.5%). The effect of strain or of carriers hasn't been checked against measurements.", "fault_energy_mJ_per_m2": {"r2SCAN": 28.0, "HSE06": 25.6, "PBEsol": 21.0, "LDA": 22.4}, "agreement": "The methods agree on the sign. They span 7, or 29% of their mean size.", "at_the_fault_r2SCAN": {"energy_for_each_cell_of_the_plane_meV": 28.9, "area_of_that_cell_ang2": 16.53, "on_the_coarser_mesh_mJ_per_m2": 27.2, "expansion_along_the_normal_ang": 0.027, "layers_by_cubic_or_hexagonal_stacking": "cccccchhcccccc", "nearest_inequivalent_atoms": [{"element": "Sb", "height_ang": -4.03, "stacking": "cubic", "neighbours_ang": "4 Al at 2.676", "bader_charge_e": -1.84}, {"element": "Al", "height_ang": -3.13, "stacking": "hexagonal", "neighbours_ang": "3 Sb at 2.677, 1 Sb at 2.684", "bader_charge_e": 1.83}, {"element": "Sb", "height_ang": -0.45, "stacking": "hexagonal", "neighbours_ang": "3 Al at 2.677, 1 Al at 2.684", "bader_charge_e": -1.84}, {"element": "Al", "height_ang": 0.45, "stacking": "hexagonal", "neighbours_ang": "3 Sb at 2.677, 1 Sb at 2.687", "bader_charge_e": 1.82}, {"element": "Sb", "height_ang": 3.13, "stacking": "hexagonal", "neighbours_ang": "3 Al at 2.675, 1 Al at 2.687", "bader_charge_e": -1.84}, {"element": "Al", "height_ang": 4.03, "stacking": "cubic", "neighbours_ang": "4 Sb at 2.675", "bader_charge_e": 1.83}]}, "perfect_crystal_r2SCAN": {"space_group": "F-43m (216)", "unstrained_cell_to_which_the_indices_refer": {"a_ang": 6.178, "b_ang": 6.178, "c_ang": 6.178, "alpha": 90.0, "beta": 90.0, "gamma": 90.0}, "bulk_modulus_at_fixed_shape_and_sites_GPa": 56, "unstrained_gap_eV": 1.5, "atoms": [{"element": "Sb", "neighbours_ang": "4 Al at 2.675", "bader_charge_e": -1.84}, {"element": "Al", "neighbours_ang": "4 Sb at 2.675", "bader_charge_e": 1.83}]}, "structure_r2SCAN": {"space_group": "P3m1 (156)", "cell_ang": [[4.368, 0.0, 0.0], [2.184, 3.783, 0.0], [0.0, 0.0, 49.962]], "atoms_ang": ["Al 0.000 0.000 -0.014", "Sb 0.000 0.000 2.661", "Al 4.368 2.522 3.553", "Sb 4.368 2.522 6.228", "Al 2.184 1.261 7.119", "Sb 2.184 1.261 9.795", "Al 0.000 0.000 10.687", "Sb 0.000 0.000 13.361", "Al 4.368 2.522 14.254", "Sb 4.368 2.522 16.928", "Al 2.184 1.261 17.820", "Sb 2.184 1.261 20.493", "Al 0.000 0.000 21.389", "Sb 0.000 0.000 24.073", "Al 2.184 1.261 24.970", "Sb 2.184 1.261 27.657", "Al 0.000 0.000 28.549", "Sb 0.000 0.000 31.225", "Al 4.368 2.522 32.115", "Sb 4.368 2.522 34.791", "Al 2.184 1.261 35.682", "Sb 2.184 1.261 38.357", "Al 0.000 0.000 39.249", "Sb 0.000 0.000 41.924", "Al 4.368 2.522 42.815", "Sb 4.368 2.522 45.490", "Al 2.184 1.261 46.382", "Sb 2.184 1.261 49.057"]}, "run_times": ["r²SCAN relaxation of the perfect crystal, in the DFT code (2 atoms): 8 s on 8 vCPUs (AMD EPYC).", "r²SCAN relaxation of a fault, with single points of it and of the perfect crystal, in the DFT code (28 atoms): 392 s on 16 vCPUs (Intel Xeon 6975P-C).", "HSE06 single points on r²SCAN's structures, in the DFT code (28 atoms): 302 s on 16 vCPUs (AMD EPYC).", "PBEsol search for the perfect crystal's volume, in the DFT code (2 atoms): 4 s on 8 vCPUs (AMD EPYC).", "PBEsol single points on r²SCAN's structures, in the DFT code (28 atoms): 212 s on 16 vCPUs (Intel Xeon 6975P-C).", "LDA search for the perfect crystal's volume, in the DFT code (2 atoms): 4 s on 8 vCPUs (AMD EPYC).", "LDA single points on r²SCAN's structures, in the DFT code (28 atoms): 216 s on 16 vCPUs (AMD EPYC 9755)."]}